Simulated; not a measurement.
{"formula": "ZrMnCo2Ir2Al2", "space_group": "P-4m2", "property": "electric field gradients and quadrupole couplings", "method": {"name": "r²SCAN", "program": "dft", "known_error": "These runs use the DFT code's usual PAW data, as the ground state did."}, "notes": ["The gradients are for atoms at rest. Vzz is the tensor's principal value of largest size. A coupling is the size of eQVzz/h, for the isotope's tabulated quadrupole moment Q (Stone, IAEA, INDC(NDS)-0833, 2021). A site's number counts its element's sites in the structure's order.", "Spin–orbit coupling is left out, which can move the gradients at and beside Ir. In our tests it moved some heavy elements' by next to nothing, and Bi's in Bi₂Se₃ by over half.", "The gradients are those of the magnetic state, whose order, uneven filling of the orbitals or slight distortion can give a site a gradient or an asymmetry that the structure's symmetry forbids. Where it makes a site's atoms differ, the largest is given. An NQR line leaves out the hyperfine field of that order, which would split it.", "The remaining notes are on the crystal's structure and ground state.", "r²SCAN puts the magnetic metals Cr, Fe and Co too low in energy beside many of their compounds, so one that has been made can seem unstable, most of all where that element is among its competing phases.", "r²SCAN can give a metal moments that are too large, or that the real one lacks, and can choose the wrong order."], "caution": "Some of these results are doubtful; see the notes after them.", "values": {"sites": {"Zr": {"Vzz_1e21_V_per_m2": 0.74, "asymmetry": 0.0, "isotope": "91Zr", "quadrupole_coupling_size_MHz": 3.15, "highest_NQR_line_MHz": 0.945}, "Mn": {"Vzz_1e21_V_per_m2": 0.24, "asymmetry": 0.0, "isotope": "55Mn", "quadrupole_coupling_size_MHz": 1.94, "highest_NQR_line_MHz": 0.583}, "Co": {"Vzz_1e21_V_per_m2": -1.27, "asymmetry": 0.15, "isotope": "59Co", "quadrupole_coupling_size_MHz": 12.9, "highest_NQR_line_MHz": 2.75}, "Ir": {"Vzz_1e21_V_per_m2": -6.39, "asymmetry": 0.59, "Vzz_axis": "at right angles to c", "isotope": "191Ir", "quadrupole_coupling_size_MHz": 126, "highest_NQR_line_MHz": 66.6}, "Al1": {"Vzz_1e21_V_per_m2": 0.87, "asymmetry": 0.0, "isotope": "27Al", "quadrupole_coupling_size_MHz": 3.09, "highest_NQR_line_MHz": 0.927}, "Al2": {"Vzz_1e21_V_per_m2": -0.56, "asymmetry": 0.0, "isotope": "27Al", "quadrupole_coupling_size_MHz": 1.99, "highest_NQR_line_MHz": 0.596}}}, "structure": {"cell": {"a": 4.247, "c": 6.157}, "sites": [["Zr", "1a", 0, 0, 0], ["Mn", "1c", 0.5, 0.5, 0.5], ["Co", "2g", 0, 0.5, 0.2665], ["Ir", "2g", 0, 0.5, 0.7381], ["Al", "1b", 0.5, 0.5, 0], ["Al", "1d", 0, 0, 0.5]], "relaxed_in": "r²SCAN", "starting_structure": "a calculated one from the Open Quantum Materials Database"}, "ground_state": {"method": "r²SCAN", "program": "dft", "energy_above_hull_meV_per_atom": 6, "magnetic_order": "ferromagnetic"}, "notes_on_the_results": {"notes": ["By Löwdin's projections in the DFT code, Ir's d orbitals hold 8.12 electrons, and dxy + dx²−y² − (dxz + dyz)/2 − dz² is −0.01, with z along the axis of Vzz. These counts move charge from anions to cations, so they compare only between sites with like neighbours, and to about 0.03 electron. A positive imbalance makes Vzz more positive, but uneven p orbitals, which aren't counted, often outweigh it.", "The gradient at Ir is less sure than the known error says.", "At Zr, Mn, Co, Al1 and Al2, a coarser mesh of k-points may change the gradient by up to a quarter, or by 0.04 × 10²¹ V/m² where it is small."]}, "run_times": {"this_property": ["r²SCAN single point with electric field gradients (8 atoms, 3,528 k-points, spin-polarised): 97 s on 16 vCPUs (Intel Xeon).", "r²SCAN single point with electric field gradients on a coarser k-mesh as a check (8 atoms, 1,694 k-points, spin-polarised): 1.7 min on 4 vCPUs (Intel Xeon).", "r²SCAN single point (8 atoms, 768 k-points, spin-polarised): 96 s on 4 vCPUs (AMD EPYC).", "Together these used 39 vCPU-minutes."]}}